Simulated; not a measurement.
{"material": "amorphous SiO₂/largely crystalline HfO₂ with an oxide layer of 75% Ba and 25% Nb", "family": "dipole layers between amorphous silica and largely crystalline hafnia", "design": {"dopant": "Nb", "codopant": "Ba", "share": 75}, "added_cations_1e14_per_cm2": {"Ba": 5.44, "Nb": 1.81}, "method": "Learned potentials made this structure. NEP89 quenched the two films, and PET-MAD relaxed them, and then, with every mass set to 25 u, melted the middle of the stack at 5000 K, held it at 3200 K for 4.5 ps, cooled it to 1400 K in 9 ps and then to 100 K, and relaxed it. r²SCAN at 500 eV (PAW, Γ point, dipole correction) then relaxed it for up to 12 steps, towards 0.12 eV/Å. Atoms tagged 0 stayed where the potentials put them, and those tagged 2 moved as one body. The undoped stacks' and crystalline oxides' values were calculated beforehand in the DFT code, with the same PAW files. A threshold shift is the vacuum step of a blank, which is the same stack with a layer of HfO₂, less this stack's.", "check_against_measurements": "This method missed its check: for six elements, differences between mean shifts were 0.32 V off, where 0.25 was allowed and predicting no change gives 0.44. That supports a large change's direction, and not its size. The other quantities are unchecked. No measured shift was compared for Ba. No measured shift was compared for Nb.", "limits": "There is no silicon channel, gate metal or fixed charge, and the layer was put at the interface by hand. The potentials have no explicit long-range electrostatics. PET-MAD's energies favour large dipoles more than r²SCAN's do, so it probably exaggerates differences between layers. The slab's free faces can set its gap. The melt's height is fixed by an assumed volume for each oxide, which the added thickness mostly repeats.", "note": "This is one small glass. Its step scatters from glass to glass by 0.6 to 1.2 V, depending on the layer, so only the mean of many is a prediction. A state's shares are as the DFT code divides it among the atoms, and another division would give other shares.", "zero_of_the_shifts": "The blank only adds HfO₂ to HfO₂, which should shift nothing, yet its vacuum step lies 0.26 ± 0.05 V from that of the stack with no layer, for an unknown cause. So the zero of these shifts is unsure by about that much, and those from the blank were mostly more negative than the measured ones.", "threshold_shift_of_all_cells_V": {"mean": -1.18, "standard_error": 0.075, "cells": 127, "mean_from_the_stack_with_no_layer": -0.92}, "r2SCAN": {"vacuum_step_hafnia_less_silica_eV": -1.377, "slab_gap_eV": 3.58, "highest_filled_state_shares": {"O": 0.93, "Si": 0.03, "Hf": 0.0, "Ba": 0.04, "Nb": 0.0}, "lowest_empty_state_shares": {"O": 0.34, "Si": 0.01, "Hf": 0.09, "Ba": 0.02, "Nb": 0.55}, "threshold_shift_V": 0.038, "largest_force_left_eV_per_angstrom": 0.102, "dopants": {"Ba": {"effective_coordination_number": 5.7, "oxygen_bond_angstrom": 2.743, "share_of_its_oxygens_on_Si": 0.74, "share_of_its_oxygens_on_Hf": 0.35}, "Nb": {"effective_coordination_number": 3.88, "oxygen_bond_angstrom": 1.892, "share_of_its_oxygens_on_Si": 0.56, "share_of_its_oxygens_on_Hf": 0.22}}, "Si_O_Si_bridges": 39, "oxygens_on_one_Si": 18, "O_O_bonds": 0}, "structure_from_the_learned_potentials": {"cell_angstrom": [10.5, 10.5, 30.0], "elements": "O Si O O O O Si O O O Si O O O Si O O Si O Si O Si O O O Si O Si Si O Si Si O O O O Si O O O O O Si O O O O O Si Si Si Si O O O O O O O O Si O O Si Si Si O O Si O Si O Hf O O O Hf Hf Hf O O O Hf Hf O O O Hf Hf O O Hf O O O O Hf O O Hf Hf Hf O O O O O O Hf O Hf O O O O O Hf O Hf Hf O Hf O Hf O O O O O O Hf O Hf O O O O O Hf Hf O O O O O O Ba O Ba O O Nb Ba Ba O Ba O O Ba O O O Nb", "tags": "1010111101100101101110101000101111011100001000010010101001000001011011002222222111221221121211111221122211222111212121212121212122112212121112111111111111111111111", "positions_angstrom": [[3.583, 9.945, 13.611], [9.276, 6.598, 8.904], [9.342, 8.92, 11.353], [2.996, 5.014, 5.187], [8.977, 3.042, 10.122], [6.693, 7.755, 10.932], [0.625, 4.252, 17.196], [10.359, 0.501, 12.481], [1.563, 6.036, 6.918], [9.42, 5.666, 10.296], [0.338, 9.629, 11.646], [9.256, 2.443, 7.472], [2.486, 1.594, 8.912], [8.052, 10.178, 13.564], [8.118, 1.306, 7.361], [8.011, 0.891, 11.276], [4.894, 1.659, 13.111], [5.619, 5.34, 8.458], [3.552, 0.515, 11.236], [2.66, 0.305, 9.902], [1.328, 5.162, 13.839], [3.418, 9.474, 7.442], [2.567, 5.609, 11.46], [8.483, 7.932, 8.386], [7.81, 7.322, 13.484], [4.455, 5.193, 5.89], [5.246, 6.572, 5.528], [1.819, 4.564, 6.255], [6.795, 6.013, 13.741], [4.248, 5.209, 7.548], [4.507, 0.2, 12.513], [1.756, 4.626, 12.358], [9.699, 4.028, 16.45], [0.456, 3.974, 11.568], [0.328, 7.123, 8.851], [4.514, 0.186, 16.033], [8.76, 0.88, 12.749], [2.502, 3.123, 12.728], [0.644, 3.569, 8.759], [4.739, 2.2, 7.604], [10.146, 8.079, 6.477], [4.772, 8.794, 6.866], [3.226, 9.957, 15.219], [6.522, 4.073, 7.939], [7.016, 1.912, 6.327], [3.622, 9.763, 9.044], [6.17, 6.789, 7.986], [5.75, 9.749, 12.221], [5.922, 2.996, 6.848], [5.887, 7.631, 6.613], [7.702, 2.053, 10.188], [8.675, 8.676, 6.96], [7.281, 5.146, 15.105], [8.685, 10.321, 7.009], [1.211, 10.186, 10.337], [0.257, 4.085, 6.152], [2.465, 3.141, 6.776], [7.042, 5.111, 12.365], [2.119, 8.528, 7.295], [7.323, 1.287, 8.776], [10.026, 3.853, 7.605], [3.101, 0.407, 6.708], [5.366, 3.873, 5.588], [5.999, 4.36, 11.376], [0.922, 7.451, 7.357], [10.174, 4.14, 10.18], [6.474, 2.951, 10.75], [9.201, 5.213, 8.006], [4.004, 3.032, 13.317], [5.492, 5.264, 10.082], [3.167, 1.871, 7.456], [7.318, 8.254, 6.123], [9.702, 2.449, 23.283], [8.348, 9.452, 24.744], [3.097, 5.948, 24.753], [8.347, 5.948, 24.745], [9.715, 5.947, 23.276], [7.046, 4.196, 24.382], [9.715, 9.45, 23.274], [9.468, 5.906, 21.108], [4.221, 2.384, 21.092], [6.62, 0.894, 18.958], [1.8, 7.698, 24.383], [7.052, 7.699, 24.374], [1.669, 5.833, 20.589], [8.289, 0.712, 22.793], [5.898, 2.45, 24.811], [0.196, 2.145, 19.621], [8.108, 7.72, 20.762], [3.039, 4.191, 22.802], [1.704, 2.439, 20.874], [1.793, 0.7, 24.39], [0.534, 3.936, 18.843], [4.116, 9.481, 20.994], [3.776, 1.178, 18.748], [9.378, 7.861, 19.2], [3.484, 1.922, 16.75], [0.645, 2.449, 24.813], [5.568, 4.196, 22.998], [5.446, 2.454, 19.31], [2.804, 4.185, 20.762], [4.463, 5.949, 23.281], [0.319, 4.196, 23.0], [5.907, 5.954, 24.803], [8.809, 5.207, 18.727], [9.455, 2.688, 21.046], [3.051, 7.701, 22.799], [5.567, 0.703, 22.998], [4.451, 2.45, 23.29], [1.364, 0.552, 19.136], [2.918, 0.632, 20.621], [4.164, 5.898, 21.187], [5.908, 9.447, 24.804], [5.231, 2.705, 17.232], [5.578, 7.7, 22.987], [6.95, 2.468, 20.909], [7.046, 0.701, 24.382], [6.574, 4.137, 19.13], [4.462, 9.45, 23.282], [0.212, 9.45, 19.687], [3.089, 2.452, 24.771], [2.89, 7.74, 20.626], [8.29, 4.19, 22.794], [7.996, 4.286, 20.616], [0.656, 5.952, 24.807], [1.634, 9.466, 21.089], [3.096, 9.452, 24.755], [3.946, 4.27, 19.128], [0.319, 0.703, 22.999], [3.038, 0.712, 22.804], [5.315, 5.782, 19.394], [4.124, 7.377, 19.048], [1.794, 4.196, 24.389], [8.339, 2.45, 24.762], [1.399, 7.885, 19.152], [0.33, 7.699, 22.99], [6.854, 6.11, 20.708], [8.302, 7.701, 22.789], [7.796, 0.607, 20.587], [0.163, 6.206, 19.249], [6.932, 9.249, 20.44], [0.655, 9.446, 24.806], [6.358, 6.353, 17.626], [9.393, 9.452, 21.229], [1.215, 8.622, 12.494], [0.993, 5.827, 17.321], [3.858, 7.588, 11.714], [5.287, 6.506, 13.934], [0.545, 2.486, 14.401], [1.836, 3.263, 16.73], [4.017, 3.194, 14.926], [8.011, 5.604, 16.942], [3.643, 5.949, 15.837], [0.232, 7.414, 14.474], [4.79, 4.105, 12.411], [6.705, 2.106, 15.172], [2.174, 0.68, 15.572], [8.884, 7.025, 16.494], [5.465, 9.333, 18.131], [8.672, 2.234, 13.574], [2.837, 8.464, 15.636], [9.347, 0.625, 19.265], [7.557, 8.702, 12.119]]}, "structure_after_r2SCAN": {"cell_angstrom": [10.5, 10.5, 30.0], "elements": "O Si O O O O Si O O O Si O O O Si O O Si O Si O Si O O O Si O Si Si O Si Si O O O O Si O O O O O Si O O O O O Si Si Si Si O O O O O O O O Si O O Si Si Si O O Si O Si O Hf O O O Hf Hf Hf O O O Hf Hf O O O Hf Hf O O Hf O O O O Hf O O Hf Hf Hf O O O O O O Hf O Hf O O O O O Hf O Hf Hf O Hf O Hf O O O O O O Hf O Hf O O O O O Hf Hf O O O O O O Ba O Ba O O Nb Ba Ba O Ba O O Ba O O O Nb", "tags": "1010111101100101101110101000101111011100001000010010101001000001011011002222222111221221121211111221122211222111212121212121212122112212121112111111111111111111111", "positions_angstrom": [[3.729, 9.927, 13.46], [9.276, 6.598, 8.904], [9.42, 8.916, 11.218], [2.996, 5.014, 5.187], [9.002, 3.046, 10.129], [6.797, 7.709, 10.82], [0.713, 4.501, 16.861], [10.44, 0.448, 12.437], [1.563, 6.036, 6.918], [9.423, 5.675, 10.29], [0.4, 9.603, 11.553], [9.256, 2.443, 7.472], [2.486, 1.594, 8.912], [8.1, 10.153, 13.497], [8.118, 1.306, 7.361], [8.095, 0.861, 11.226], [5.014, 1.683, 12.933], [5.619, 5.34, 8.458], [3.56, 0.552, 11.18], [2.66, 0.311, 9.876], [1.735, 5.247, 13.572], [3.418, 9.474, 7.442], [2.666, 5.552, 11.014], [8.483, 7.932, 8.386], [7.974, 7.36, 13.307], [4.455, 5.193, 5.89], [5.246, 6.572, 5.528], [1.819, 4.564, 6.255], [6.915, 6.101, 13.517], [4.248, 5.209, 7.548], [4.612, 0.212, 12.363], [1.954, 4.649, 12.068], [9.774, 4.226, 16.173], [0.502, 4.029, 11.536], [0.328, 7.123, 8.851], [4.643, 0.412, 15.75], [8.845, 0.836, 12.702], [2.65, 3.104, 12.347], [0.644, 3.569, 8.759], [4.739, 2.2, 7.604], [10.146, 8.079, 6.477], [4.772, 8.794, 6.866], [3.364, 10.053, 15.054], [6.522, 4.073, 7.939], [7.016, 1.912, 6.327], [3.622, 9.763, 9.044], [6.17, 6.789, 7.986], [5.843, 9.785, 11.982], [5.922, 2.996, 6.848], [5.887, 7.631, 6.613], [7.741, 2.042, 10.179], [8.675, 8.676, 6.96], [7.298, 5.227, 14.894], [8.685, 10.321, 7.009], [1.203, 10.203, 10.239], [0.257, 4.085, 6.152], [2.465, 3.141, 6.776], [7.212, 5.121, 12.214], [2.119, 8.528, 7.295], [7.323, 1.287, 8.776], [10.026, 3.853, 7.605], [3.101, 0.407, 6.708], [5.366, 3.873, 5.588], [6.099, 4.377, 11.315], [0.922, 7.451, 7.357], [10.185, 4.156, 10.163], [6.505, 2.935, 10.722], [9.201, 5.213, 8.006], [4.077, 3.023, 13.094], [5.526, 5.278, 10.066], [3.167, 1.871, 7.456], [7.318, 8.254, 6.123], [9.783, 2.792, 22.853], [8.428, 9.796, 24.314], [3.178, 6.292, 24.323], [8.428, 6.291, 24.315], [9.796, 6.291, 22.846], [7.126, 4.539, 23.952], [9.796, 9.793, 22.844], [9.573, 6.265, 20.692], [4.3, 2.75, 20.679], [6.772, 1.241, 18.478], [1.881, 8.041, 23.953], [7.133, 8.042, 23.944], [1.763, 6.204, 20.209], [8.37, 1.056, 22.363], [5.978, 2.794, 24.381], [0.312, 2.482, 19.189], [8.207, 8.061, 20.336], [3.12, 4.534, 22.372], [1.777, 2.742, 20.478], [1.873, 1.044, 23.96], [0.713, 4.328, 18.543], [4.208, 9.809, 20.62], [3.937, 1.408, 18.42], [9.468, 8.179, 18.762], [3.52, 2.086, 16.452], [0.726, 2.792, 24.383], [5.649, 4.54, 22.568], [5.545, 2.754, 18.91], [2.858, 4.51, 20.335], [4.544, 6.292, 22.851], [0.4, 4.539, 22.57], [5.988, 6.297, 24.373], [8.932, 5.457, 18.399], [9.542, 2.988, 20.605], [3.132, 8.044, 22.369], [5.648, 1.046, 22.568], [4.531, 2.793, 22.86], [1.482, 0.895, 18.694], [3.009, 0.948, 20.221], [4.245, 6.211, 20.776], [5.989, 9.79, 24.374], [5.231, 3.023, 16.882], [5.658, 8.044, 22.557], [7.036, 2.792, 20.48], [7.126, 1.045, 23.952], [6.665, 4.466, 18.687], [4.543, 9.794, 22.852], [0.313, 9.785, 19.222], [3.169, 2.795, 24.341], [2.972, 8.072, 20.207], [8.37, 4.533, 22.364], [8.083, 4.613, 20.204], [0.736, 6.296, 24.377], [1.714, 9.796, 20.638], [3.177, 9.795, 24.325], [4.006, 4.609, 18.714], [0.4, 1.046, 22.569], [3.118, 1.056, 22.374], [5.386, 6.098, 19.016], [4.224, 7.705, 18.675], [1.875, 4.539, 23.959], [8.42, 2.794, 24.332], [1.495, 8.204, 18.707], [0.41, 8.043, 22.56], [6.957, 6.442, 20.292], [8.383, 8.044, 22.359], [7.927, 0.952, 20.131], [0.279, 6.537, 18.85], [7.048, 9.602, 20.014], [0.736, 9.789, 24.376], [6.418, 6.702, 17.274], [9.504, 9.794, 20.781], [1.328, 8.595, 12.34], [1.096, 6.077, 16.867], [3.938, 7.569, 11.463], [5.424, 6.663, 13.61], [0.685, 2.582, 14.125], [1.839, 3.39, 16.484], [3.924, 3.196, 14.676], [8.028, 5.803, 16.671], [3.822, 6.041, 15.545], [0.336, 7.349, 14.275], [4.929, 4.19, 12.405], [6.81, 2.192, 15.05], [2.252, 0.733, 15.356], [8.948, 7.169, 16.149], [5.647, 9.542, 17.708], [8.787, 2.219, 13.479], [3.102, 8.578, 15.588], [9.463, 0.959, 18.799], [7.629, 8.737, 11.96]]}, "run_times": ["melt and quench of 2 cells with the learned potential PET-MAD, 64 runs (163 atoms): 2,901 to 10,385 s each on 4 vCPUs (AMD EPYC, Intel Xeon).", "r²SCAN relaxation, 127 runs (163 atoms): 127 to 1,508 s each on 16 vCPUs (AMD EPYC, Intel Xeon).", "HSE06 single point, 4 runs (163 atoms): 476 to 915 s each on 16 vCPUs (AMD EPYC, Intel Xeon)."]}